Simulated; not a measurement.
{"step": "AlHF* → AlH* + F*", "face": "Rh(111)", "about": "Part of a network of reactions for the thermal atomic layer deposition of Rh on itself. The slab was cut from the crystal at rev-vdW-DF2's lattice (a = 3.811 Å), and is 6.6 Å thick, with its lowest 50% of atoms held. In rev-vdW-DF2's tests of this slab with Cl, CO and an adatom, a finer k-mesh than the energies' moved an energy of adsorption by up to 0.01 eV (0.6%), a wider cell (where the site was the same) by 0.04 eV (2.1%), and more held layers by 0.06 eV (3.0%), where the percentages are of those energies' mean size. The clean slab has no moment in rev-vdW-DF2, but r²SCAN+rVV10 has a magnetic state that is 3 meV an atom lower, which isn't used.", "method": "Plane-wave PAW DFT in our DFT code. rev-vdW-DF2 made the structures and vibrations, from starts that learned potentials proposed, and r²SCAN+rVV10, optB88-vdW and RPBE are single points on those structures. optB88-vdW is close kin to rev-vdW-DF2, so their agreement shows little, and RPBE has no dispersion, so it binds large fragments too weakly. A star marks what is adsorbed. Each fragment is alone in its cell on a clean face, where a film that grows is crowded and rough. Energies are electronic, with no zero-point energy unless they say so. The slab is Rh64, with its lowest 32 atoms held, in a cell of 1.01 nm² by 22.5 Å, with a dipole correction. Its k-mesh is 2×2 shifted for structures and 3×3 shifted for energies, which are extrapolated from a Gaussian smearing of 0.2 eV. Each energy had a search for lower electronic states. rev-vdW-DF2's also tested for a magnet, and the other methods have spin only where it found one. Wavenumbers are with the slab held still, so by the reduced mass the stretch of a bond to one of its atoms is too low, by up to about half where that atom is much the lighter. Reactants and products are each at their lowest found, and apart, from runs that aren't among those timed here. Atoms count as bonded within 1.22 times the sum of their covalent radii plus 0.1 Å, and hollows of different stacking aren't told apart.", "search": "The learned potential PET-MAD began 18 scans and 40 guesses with the bonds half made, and refined the lowest, which it also tried at 24 other places. Another learned potential climbed from 32 copies of the lowest tops. A second search began from a low pose of AlHF* that DFT had relaxed, and DFT also tried pulling that apart. DFT tried 3 of the lowest paths, and a lower one may exist. Moves between sites and conformers are taken to be faster than the step. One calculator jumped between all these structures, which is the likely cause of any warning on its trajectory's energy.", "known_errors": ["Against 15 barriers of small molecules on Ru, Rh, Ir and NiAl, derived from measurements (three are those of functionals that match molecular beams, one of them RPBE), the mean absolute error was 0.41 eV (46% of the mean size) in rev-vdW-DF2, 0.50 (55%) in r²SCAN+rVV10, 0.35 (39%) in optB88-vdW and 0.16 (18%) in RPBE. On average rev-vdW-DF2 put the 7 from the gas 0.56 eV (77%) too low, the 5 splittings on the surface 0.29 eV (31%) too low and the 3 recombinations 0.28 eV (22%) too high. In rev-vdW-DF2, 29 differences between them of over 0.2 eV (0.87 on average) were 58% off, and 86% had the right sign. So rev-vdW-DF2 missed our pass mark (0.2 eV and 25%, with differences under 50% off and 85% right in sign). RPBE met it. Trends between faces are barely tested. No measured case had a halogen, a precursor or a large ligand, or was on Mo or a silicide.", "In all 26 whole reactions that were checked against tabulated enthalpies (of metal halides, carbonyls and RuO₄), all four methods put the way from the gaseous precursor to the film too far uphill, by a mean 1.6 to 1.9 eV a molecule (47% to 57% of the mean size). Their spread doesn't show this error, and how it's shared among the steps is unknown.", "A random 162 steps were searched again on PET-MAD alone, about three times as hard and from another seed. In rev-vdW-DF2 its top was over 0.1 eV lower (about 14% of a typical barrier) in 24, and that much higher in 11. Only 10 of the lower ones were converged saddles that lead to the products, and those were at most 0.5 eV lower.", "As a test of the program alone, VASP made r²SCAN+rVV10 single points on the same structures for 1099 steps of smaller fragments without spin. Its barriers differed from our DFT code's by a mean 0.004 eV (0.6% of their mean size), and by at most 0.03."], "outcome": "The top is a saddle that was converged on DFT's forces, with a negative curvature along its mode. DFT relaxations from its two sides gave the structures before and after it. Those could stop at 0.05 eV/Å, so either may be a shelf and no true minimum.", "top_above_the_reactants_eV": {"rev-vdW-DF2": 2.34, "r²SCAN+rVV10": 2.43, "optB88-vdW": 2.29, "RPBE": 2.45, "range": "0.16 eV, 7% of their mean size (0.14 eV without RPBE)"}, "reaction_energy_eV": {"rev-vdW-DF2": 2.23, "r²SCAN+rVV10": 2.27, "optB88-vdW": 2.19, "RPBE": 2.37, "range": "0.18 eV, 8% of their mean size (0.08 eV without RPBE)", "signs": "agree"}, "rates": {"about": "By transition-state theory, at kT/h over the highest in free energy of the top and the two sides, with no tunnelling, diffusion or count of equivalent paths. Where two fragments meet, a constant is per site, and is to be multiplied by both coverages. The adsorbate's atoms vibrate harmonically on a rigid slab, with imaginary modes and those under 50 cm⁻¹ raised to that, which understates the entropy of what is loosely bound.", "°C": [200, 300, 400], "forward": {"rev-vdW-DF2_zero_point_change_to_the_top_eV": -0.03, "rev-vdW-DF2_prefactor_over_the_top_at_300_°C_per_s": "4.0e+12", "log10_rate_constant_per_s": {"rev-vdW-DF2": [-12.1, -7.8, -4.7], "r²SCAN+rVV10": [-13.0, -8.5, -5.4], "optB88-vdW": [-11.5, -7.3, -4.3], "RPBE": [-13.3, -8.7, -5.5], "range": [1.8, 1.4, 1.2], "range_without_RPBE": [1.5, 1.2, 1.1]}}, "backward": {"rev-vdW-DF2_zero_point_change_to_the_top_eV": 0.0, "rev-vdW-DF2_prefactor_over_the_top_at_300_°C_per_s": "4.4e+12", "log10_rate_constant_per_s": {"rev-vdW-DF2": [11.5, 11.7, 11.9], "r²SCAN+rVV10": [11.0, 11.3, 11.5], "optB88-vdW": [11.6, 11.8, 11.9], "RPBE": [11.8, 12.0, 12.1], "range": [0.8, 0.7, 0.6], "range_without_RPBE": [0.6, 0.5, 0.4]}}}, "in_rev-vdW-DF2": {"apart": {"AlHF*": "Al to 3 Rh; H to 1 Rh", "AlH*": "Al to 3 Rh", "F*": "F to 3 Rh"}, "along_the_path": {"before": {"eV_against_the_top_on_the_structures_mesh": -1.13, "parting_Al1–F2_Å": 1.73, "bonded": "Al to 3 Rh; F to 1 Rh"}, "top": {"eV_against_the_top_on_the_structures_mesh": 0.0, "parting_Al1–F2_Å": 2.73, "bonded": "Al to 3 Rh; F to 2 Rh"}, "after": {"eV_against_the_top_on_the_structures_mesh": -0.07, "parting_Al1–F2_Å": 3.4, "bonded": "Al to 3 Rh; F to 3 Rh"}}, "at_the_top": {"bonds_to_the_slab_Å": {"Al1–Rh(s)": [2.46, 2.47, 2.51], "F2–Rh(s)": [2.1, 2.39]}, "own_bonds_Å": {"Al1–H3": 1.58}, "bader_charge_e": 0.63, "bader_charges_e": {"Al1": 1.93, "F2": -0.64, "H3": -0.65}, "work_function_eV": {"clean": 5.43, "with_it": 5.55}, "d_band_centre_of_the_bonded_atoms_when_clean_eV": -1.77, "largest_move_of_a_slab_atom_Å": 0.07, "wavenumbers_cm-1": "142i 71 126 145 316 351 392 446 1888", "structure_Å": "Al1 0.00 0.00 1.93; F2 0.39 2.70 1.83; H3 -0.01 0.03 3.51; Rh(s) -1.42 -0.73 0.04; Rh(s) 1.38 -0.74 0.04; Rh(s) -0.02 1.66 0.05; Rh(s) 1.35 3.95 0.03"}}, "doubts": ["Some of these results are doubtful; see the notes after them."], "notes_on_the_results": {"doubts": ["AlHF* is 1.21 eV higher in rev-vdW-DF2 in the lowest pose found with no bond past the usual limit."]}, "run_times": ["a search for a fragment's poses with the learned potential PET-MAD (67 atoms): 133 s on 16 vCPUs (AMD EPYC).", "a search for a step's saddles with the learned potential PET-MAD, 2 runs (67 atoms): 891 to 1,998 s each on 16 vCPUs (AMD EPYC, Intel Xeon).", "rev-vdW-DF2 search for a saddle and its ends in our DFT code, with the learned potential PET-MAD choosing the steps, 3 runs (67 atoms): 435 to 585 s each on 16 vCPUs (AMD EPYC).", "rev-vdW-DF2 relaxation of a slab in our DFT code (64 atoms): 27 s on 16 vCPUs (AMD EPYC).", "rev-vdW-DF2 single point on a slab in our DFT code, with a search for lower electronic states, 3 runs (64 to 67 atoms): 21 to 273 s each on 16 vCPUs (AMD EPYC).", "r²SCAN+rVV10 single point on a slab in our DFT code, with a search for lower electronic states, 2 runs (64 to 67 atoms): 103 to 127 s each on 16 vCPUs (AMD EPYC).", "optB88-vdW single point on a slab in our DFT code, with a search for lower electronic states, 2 runs (64 to 67 atoms): 43 to 61 s each on 16 vCPUs (AMD EPYC, Intel Xeon).", "RPBE single point on a slab in our DFT code, with a search for lower electronic states, 2 runs (64 to 67 atoms): 26 to 34 s each on 16 vCPUs (AMD EPYC).", "searches for saddles and their ends with a learned potential, and not DFT (67 atoms): 15 s on one shared H100.", "rev-vdW-DF2 force constants of an adsorbate by finite differences in our DFT code (67 atoms): 330 s on 16 vCPUs (Intel Xeon)."]}